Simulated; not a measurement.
{"formula": "Na3SiSe4", "space_group": "P2_1/c", "property": "point defect", "of": {"defect": "interstitial H"}, "method": {"name": "HSE06 supercell at one k-point, with the atoms held where r²SCAN+rVV10 left them after a search in PBEsol, and corrected for its size", "program": "VASP 6.6.1, with our DFT code for the band gap and the permittivities, and pydefect 0.10.1 for the correction", "known_error": "This sort of defect wasn't checked systematically, but donors' levels deeper than 0.1 eV were 0.3 eV from measured ones on average, and anion vacancies' 0.5 eV; it binds localised holes less deeply than our study in r²SCAN, by up to 2 eV in the widest gaps."}, "notes": ["Charges from +1 to −1 were calculated, in a supercell of 128 atoms whose images lie 14.4 Å apart. There, at one mean-value k-point, away from Γ, VASP relaxed twelve defect structures with PBEsol, and then, with r²SCAN+rVV10, the best at each charge that the defect held. A relaxation stops, often at its first step in the second functional, once it is predicted to gain under 4 meV more in the first or 8 meV in the second, and that gain is counted. One that runs out of steps may have up to 50 meV left. The size correction (after Kumagai and Oba) uses a static permittivity of 8.1 to 8.5 by axis.", "Only its likeliest places were calculated, so a lower one may have been missed. Only the nearest neighbours are listed, so longer bonds may be left out.", "The remaining notes are on the crystal's structure and ground state.", "The gap in r²SCAN+rVV10 is typically 20 to 30% too narrow, by our tests."], "caution": "Some of these results are doubtful; see the notes after them.", "values": {"host_band_gap_eV": 2.73, "stable_charges": [1, -1], "transition_levels": [{"charges": "+1/-1", "above_valence_band_eV": 1.1, "below_conduction_band_eV": 1.63}]}, "structure": {"cell": {"a": 7.256, "b": 16.859, "c": 13.624, "beta": 98.96}, "sites": [["Na", "4e", 0.0137, 0.202, 0.2848], ["Na", "4e", 0.0537, 0.5505, 0.7185], ["Na", "4e", 0.2468, 0.0659, 0.5004], ["Na", "4e", 0.2972, 0.6703, 0.9913], ["Na", "4e", 0.4278, 0.6118, 0.4788], ["Na", "4e", 0.4272, 0.1727, 0.7675], ["Si", "4e", 0.1128, 0.2243, 0.0277], ["Si", "4e", 0.3923, 0.5265, 0.231], ["Se", "4e", 0.058, 0.1812, 0.6365], ["Se", "4e", 0.1403, 0.6808, 0.5753], ["Se", "4e", 0.139, 0.5662, 0.1266], ["Se", "4e", 0.1975, 0.1077, 0.1177], ["Se", "4e", 0.3233, 0.0323, 0.8674], ["Se", "4e", 0.3362, 0.2341, 0.4431], ["Se", "4e", 0.4072, 0.5431, 0.8469], ["Se", "4e", 0.4791, 0.1512, 0.2202]], "relaxed_in": "r²SCAN+rVV10", "starting_structure": "a calculated one from the Materials Project"}, "ground_state": {"method": "r²SCAN+rVV10", "program": "our DFT code", "energy_above_hull_meV_per_atom": 1, "magnetic_order": "none"}, "notes_on_the_results": {"notes": ["VASP then ran HSE06 on four of the defect's structures and on the perfect cell, with the atoms held. Those are the states that were stable in r²SCAN or might become so, and the hybrid hasn't tested any other charge. The valence-band top is the perfect cell's highest level, moved by r²SCAN's step from its k-point to the true top, and the gap of 2.7 eV is HSE06's by our DFT code.", "As the Fermi level rises through the gap, the defect's charge goes from +1 to −1. (+1/−1) lies 1.10 eV above the valence-band top and 1.63 eV below the conduction-band bottom. It takes more than one electron at once (negative U), and there the charge 0 lies 0.34 eV higher.", "Counting from the valence-band top, the study from r²SCAN+rVV10's energies, in the same gap, has (+1/0) unsettled at 0.85 eV; (0/−1) at 1.12 eV. That study's energy at a charge of 0 isn't plain r²SCAN's, whose self-interaction tends to spread a carrier. The trapped hole's energy is taken from its orbital, as calculated in the same structure without that carrier.", "At a charge of +1, it has 1 Se at 1.52 Å. At a charge of −1, it has 1 Se at 1.49 Å.", "With self-interaction taken out, the study in r²SCAN traps a hole 1.12 eV from the valence-band top, at a charge of 0. Methods can differ by half an eV or more on such a carrier, even on one structure.", "HSE06 often makes so wide a gap too narrow, by a few tenths of an eV or, in the widest, by over 2 eV, so levels may lie further from one edge or both than is given, and one just inside the true gap may be missed."]}, "run_times": {"this_property": ["Our DFT code, r²SCAN single point, 2 runs (64 atoms): 12 s (8 k-points) and 80 s (36 k-points) on 16 vCPUs.", "Our DFT code, r²SCAN single point with band energies, 3 runs (64 atoms): from 56 s (16 k-points, bands at 4 k-points) to 1.8 min (8 k-points, bands at 34 k-points) on 16 vCPUs (Intel Xeon), summing to 4.2 min.", "Our DFT code, HSE06 single point with band energies (64 atoms, 3 k-points, bands at 2 k-points): 11 min on 32 vCPUs (Intel Xeon).", "Our DFT code, r²SCAN DFPT Γ-point phonons, permittivity and Born charges with their ground state (64 atoms, 12 k-points, further k-points of its own for the field's response): 11 min on 16 vCPUs (AMD EPYC).", "pydefect, finite-size charge corrections, 26 runs: 2 to 9 s each on 4 vCPUs, summing to 85 s.", "Its runs, timed or not, include those on the perfect crystal, and the semilocal search for the defect's structures."]}}